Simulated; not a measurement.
{"formula": "Fe3B", "space_group": "Pnma", "property": "Raman spectrum", "method": {"name": "harmonic modes at Γ, from force constants by displacements in r²SCAN", "program": "The DFT code, with our own scripts for the modes and their symmetries", "known_error": "In our tests on 8 metals, half of 23 measured Raman lines were met within 2.1%, but three were 13 to 15% off."}, "notes": ["Only a few kinds of bond are examined in naming a mode's motion, so it may also stretch others.", "The lines' areas aren't calculated.", "Scattering by magnons is left out.", "The k-points can move a metal's low modes far: in our tests a denser mesh raised one by half in one metal, and made a large imaginary one real in another.", "The remaining notes are on the crystal's structure and ground state.", "r²SCAN puts the magnetic metals Cr, Fe and Co too low in energy beside many of their compounds, so one that has been made can seem unstable, most of all where that element is among its competing phases.", "r²SCAN can give a metal moments that are too large, or that the real one lacks, and can choose the wrong order."], "caution": "Some of these results are doubtful; see the notes after them.", "values": {"lines_allowed_by_symmetry": 24, "strongest_line_cm-1": null, "strongest_line_percent_of_area": null, "strongest_line_efficiency_1e-9_per_cm_per_sr": null, "total_efficiency_1e-9_per_cm_per_sr": null, "lines": [{"frequency_cm-1": 117, "symmetry": "B3g", "kinetic_energy_and_motion": "Fe 100%"}, {"frequency_cm-1": 136, "symmetry": "B2g", "kinetic_energy_and_motion": "Fe 96%"}, {"frequency_cm-1": 143, "symmetry": "Ag", "kinetic_energy_and_motion": "Fe 98%"}, {"frequency_cm-1": 152, "symmetry": "B1g", "kinetic_energy_and_motion": "Fe 100%"}, {"frequency_cm-1": 179, "symmetry": "Ag", "kinetic_energy_and_motion": "Fe 99%"}, {"frequency_cm-1": 180, "symmetry": "B1g", "kinetic_energy_and_motion": "Fe 100%"}, {"frequency_cm-1": 207, "symmetry": "B3g", "kinetic_energy_and_motion": "Fe 98%"}, {"frequency_cm-1": 214, "symmetry": "B2g", "kinetic_energy_and_motion": "Fe 92%"}, {"frequency_cm-1": 230, "symmetry": "Ag", "kinetic_energy_and_motion": "Fe 94%"}, {"frequency_cm-1": 231, "symmetry": "B2g", "kinetic_energy_and_motion": "Fe 96%"}, {"frequency_cm-1": 247, "symmetry": "B1g", "kinetic_energy_and_motion": "Fe 97%"}, {"frequency_cm-1": 251, "symmetry": "B3g", "kinetic_energy_and_motion": "Fe 90%"}, {"frequency_cm-1": 265, "symmetry": "B2g", "kinetic_energy_and_motion": "Fe 98%"}, {"frequency_cm-1": 276, "symmetry": "Ag", "kinetic_energy_and_motion": "Fe 97%"}, {"frequency_cm-1": 291, "symmetry": "B3g", "kinetic_energy_and_motion": "Fe 97%"}, {"frequency_cm-1": 297, "symmetry": "B1g", "kinetic_energy_and_motion": "Fe 100%"}, {"frequency_cm-1": 303, "symmetry": "Ag", "kinetic_energy_and_motion": "Fe 90%"}, {"frequency_cm-1": 341, "symmetry": "B2g", "kinetic_energy_and_motion": "Fe 98%"}, {"frequency_cm-1": 472, "symmetry": "Ag", "kinetic_energy_and_motion": "B 87%; stretches Fe–B"}, {"frequency_cm-1": 473, "symmetry": "B2g", "kinetic_energy_and_motion": "B 86%; stretches Fe–B"}, {"frequency_cm-1": 493, "symmetry": "B1g", "kinetic_energy_and_motion": "B 96%; stretches Fe–B"}, {"frequency_cm-1": 538, "symmetry": "B3g", "kinetic_energy_and_motion": "B 85%; stretches Fe–B"}, {"frequency_cm-1": 612, "symmetry": "B2g", "kinetic_energy_and_motion": "B 94%; stretches Fe–B"}, {"frequency_cm-1": 621, "symmetry": "Ag", "kinetic_energy_and_motion": "B 91%; stretches Fe–B"}], "optical_modes_by_where_symmetry_allows_them": {"Raman": "7Ag + 5B1g + 7B2g + 5B3g", "infrared": "6B1u + 4B2u + 6B3u", "neither Raman nor infrared": "5Au"}}, "structure": {"cell": {"a": 5.491, "b": 6.702, "c": 4.322}, "sites": [["Fe", "4c", 0.0196, 0.25, 0.1088], ["Fe", "8d", 0.1761, 0.0552, 0.6459], ["B", "4c", 0.386, 0.25, 0.9209]], "relaxed_in": "r²SCAN", "starting_structure": "a calculated one from the Materials Project"}, "ground_state": {"method": "r²SCAN", "program": "dft", "energy_above_hull_meV_per_atom": 21, "magnetic_order": "ferromagnetic"}, "notes_on_the_results": {"notes": ["In r²SCAN the crystal has no gap, so any laser would be in resonance.", "A separate calculation of its harmonic spectrum, by frozen waves, found no imaginary mode at its own wavevectors."]}, "run_times": {"this_property": ["r²SCAN finite-difference Γ-point phonons with their ground state (16 atoms, 560 k-points, spin-polarised): 28 min on 16 vCPUs (AMD EPYC)."]}}